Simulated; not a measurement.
{"formula": "Ca2AlNbO6", "space_group": "P2_1/c", "property": "electric field gradients and quadrupole couplings", "method": {"name": "r²SCAN", "program": "dft", "known_error": "In our tests on 74 crystals, 83 quadrupole couplings of various elements lay typically 10% from the measured ones, and within 25% four times in five, though small ones can be far off."}, "notes": ["The gradients are for atoms at rest. Vzz is the tensor's principal value of largest size. A coupling is the size of eQVzz/h, for the isotope's tabulated quadrupole moment Q (Stone, IAEA, INDC(NDS)-0833, 2021). A site's number counts its element's sites in the structure's order.", "The remaining notes are on the crystal's structure and ground state.", "In a wide-gap oxide of Ti, V, Nb, Ta, Mo or W, the gap in r²SCAN is typically 0 to 15% below the measured edge of absorption, by our tests."], "caution": "Some of these results are doubtful; see the notes after them.", "structure": {"cell": {"a": 5.36, "b": 5.425, "c": 9.296, "beta": 125.08}, "sites": [["Ca", "4e", 0.2414, 0.0368, 0.749], ["Al", "2a", 0, 0, 0], ["Nb", "2d", 0.5, 0, 0.5], ["O", "4e", 0.1698, 0.2171, 0.4626], ["O", "4e", 0.2449, 0.7085, 0.462], ["O", "4e", 0.3171, 0.0164, 0.2449]], "relaxed_in": "r²SCAN", "starting_structure": "a calculated one from the Open Quantum Materials Database"}, "values": {"sites": {"Ca": {"Vzz_1e21_V_per_m2": -2.02, "asymmetry": 0.59, "isotope": "43Ca", "quadrupole_coupling_size_MHz": 1.99, "highest_NQR_line_MHz": 0.411}, "Al": {"Vzz_1e21_V_per_m2": -0.152, "asymmetry": 0.65, "Vzz_axis": "at 19° to its shortest bond (to O)", "isotope": "27Al", "quadrupole_coupling_size_MHz": 0.538, "highest_NQR_line_MHz": 0.151}, "Nb": {"Vzz_1e21_V_per_m2": -0.95, "asymmetry": 0.88, "isotope": "93Nb", "quadrupole_coupling_size_MHz": 7.32, "highest_NQR_line_MHz": 1.14}, "O1": {"Vzz_1e21_V_per_m2": 1.77, "asymmetry": 1.0, "isotope": "17O", "quadrupole_coupling_size_MHz": 1.1, "highest_NQR_line_MHz": 0.291}, "O2": {"Vzz_1e21_V_per_m2": 1.82, "asymmetry": 0.94, "isotope": "17O", "quadrupole_coupling_size_MHz": 1.12, "highest_NQR_line_MHz": 0.3}, "O3": {"Vzz_1e21_V_per_m2": 1.88, "asymmetry": 0.54, "isotope": "17O", "quadrupole_coupling_size_MHz": 1.16, "highest_NQR_line_MHz": 0.332}}}, "ground_state": {"method": "r²SCAN", "program": "dft", "energy_above_hull_meV_per_atom": 0, "magnetic_order": "none"}, "notes_on_the_results": {"notes": ["By Löwdin's projections, Al's p orbital along the axis of Vzz holds 0.46 electrons, and the two across it 0.45 each on average. These counts move charge from anions to cations, so they compare only between sites with like neighbours, and to about 0.03 electron. So small an imbalance says little about the gradient.", "Where the asymmetry is near 1, Vzz's sign and axis say little."]}, "run_times": {"this_property": ["r²SCAN single point with electric field gradients (20 atoms, 200 k-points): 5 s on 16 vCPUs (AMD EPYC).", "r²SCAN single point (20 atoms, 200 k-points): 15 s on 16 vCPUs (Intel Xeon).", "Together these used 5.3 vCPU-minutes."]}}